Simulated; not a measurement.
{"property": "core-level binding energies and their shifts (XPS)", "surface": "bare CoSi₂(111), ending in a Si–Co–Si trilayer", "species": "AlH3(NMe3) (trihydrido(trimethylamine)aluminium), after a reaction on the surface. It is split into C3H11AlN (bonded to the surface's Co and Si) and H (bonded to the surface's Co). Within the adsorbate 1 Al–H bond opened.", "structure_from": "r²SCAN+rVV10 in our DFT code relaxed it, after a search with a learned potential. That search was for the whole adsorbate and met this product on the way, so other products may lie lower, and the barrier to it wasn't calculated. In that functional it lies at -2.94 eV from the clean slab and the free adsorbate.", "series": ["Core levels of the products of the adsorption of compounds of Al on bare CoSi₂(111), ending in a Si–Co–Si trilayer, changing the ligands", "Core levels of the products of the adsorption of AlH3(NMe3) on bare silicides and aluminides, changing the compound"], "slab": "The slab was cut from the bulk crystal, with 3 Si–Co–Si trilayers. The lowest is held at the bulk's places. Here its cell has 54 Si, 27 Co, Al, 12 H, 3 C and N in all, on 1.10 nm², which makes 0.91 of the added species per nm².", "definition": "A binding energy is the energy that takes one electron out of that atom's core shell, with the other electrons relaxed and the nuclei held, as in the main line of an X-ray photoelectron spectrum (XPS). It counts from the Fermi level. For a shift from a gas, the clean face's work function is added. A shift is this line less the other, so that a positive one is a higher binding energy. Its initial-state part is the change in the depth of the shell's Kohn–Sham level without a hole, and its final-state part is the rest, which is negative where the hole is better screened. Satellites, multiplets and vibrations are left out.", "method": "Plane-wave PAW DFT in VASP 6.6.1, in r²SCAN, RPBE and PBEsol, all on that one structure, with a cutoff of 450 eV, real-space projectors, Gaussian smearing of 0.15 eV, a shifted 3×3 mesh, and the Coulomb kernel cut off across the vacuum. The PAW files are Si_GW, Co, Al_GW, H, C and N_GW. Each energy is the difference of two self-consistent total energies, with and without the hole (ΔSCF). The hole is spherical and has no spin, and the rest of the core is frozen. The runs have no spin. The electron goes to the Fermi level. Our own classical correction, for a charge and its mirror image with the calculated dipole, takes out the repulsion of the hole's periodic images. Charges are Bader's, from critic2, and count the hole's own. They're only a rough guide to a shift, since a hole makes its atom's basin swell, and the border between two atoms of one element moves easily. So a species' gain of Bader electrons overstates what the hole draws from the slab, most of all where its atom is bonded to the surface. A bond here is a distance within about 0.4 Å of the sum of two covalent radii. For H that is 0.3 Å, but one of the species' that bridges to the surface stays bonded until it's about a fifth further off than in the free molecule.", "scale": "The calculation gives only differences, so each functional is made to match one measured line of each element, which no shift depends on: Al 2p3/2 at 72.7 eV from the Fermi level in aluminium (as given by Preobrajenski et al., 2021); N 1s at 405.52 eV in NH3 gas (as given by Jana and Herbert, 2023); C 1s at 290.84 eV in CH4 gas (as given by Wang and Chong, 2025); Si 2p3/2 at 107.1 eV in SiH4 gas (our estimate from the 107.3 eV that Ozaki et al., 2016 give for Si 2p, which we take for the doublet's centre); Co 2p3/2 at 778.06 eV from the Fermi level in CoTe₂ (as given by Shelke et al., 2025).", "known_errors": "Our lab check was on faces of metals, clean and with atoms or small molecules. r²SCAN missed 19 measured shifts of the substrate's own top atoms by 0.07 eV on average, or 20% of their mean size (RPBE by 0.06 eV and PBEsol by 0.06 eV), and by 0.1 at most, and had the right sign in 15 of the 15 of 0.2 eV or more. It missed 34 binding energies by 0.20 eV on average, or 0.05% (RPBE by 0.26 eV and PBEsol by 0.27 eV), and by 0.7 at most. In a change of those from one species or surface to another it missed by 0.29 eV, or 23% of the changes' mean size. That met our own marks. It had no case like this one, with such a species on this sort of substrate, so these values' errors may be larger. The scale of Al and Co is set in a metallic crystal, and carries over to other materials less well. On such scales r²SCAN's binding energies of gases were off from measurements by -0.1 to +0.1 eV for Sn, -1.2 to -0.3 eV for Ti, -1.1 to -0.3 eV for Cr, +0.3 to +0.4 eV for Fe and +0.2 to +0.9 eV for Co (at most 0.3%), and no other element was tested. A distance between such a line and another element's has that error too, and shifts between like compounds should be surer. On the molecules by which we chose the PAW files, r²SCAN's shifts differed on average from those of all-electron PySCF, whose whole core relaxes, by 0.15 eV for Al (6%; 6 molecules; 0.09 eV in the final-state part alone), 0.04 eV for N (1%; 8 molecules; 0.02 eV in the final-state part alone), 0.05 eV for C (1%; 10 molecules; 0.03 eV in the final-state part alone), 0.18 eV for Si (7%; 6 molecules; 0.11 eV in the final-state part alone) and 0.04 eV for Co (5%; 2 molecules; 0.17 eV in the final-state part alone). In tests on Al, Cu or Ru, a line moved by 0.02 eV on average and 0.07 at most with the holes twice as far apart, at the same coverage (6 holes, in PBEsol); by 0.01 eV on average and 0.02 at most with a finer k-mesh (6 holes, in PBEsol); by 0.04 eV on average and 0.14 at most with a cutoff of 600 eV and exact projectors (6 holes, in r²SCAN). At the top of a tall species the holes' distance moved one by 0.11 eV. No thicker slab of a metal was tested. No shift of a surface species from a free molecule was checked against measurements, and such a one also has the error of the face's vacuum level. The lines are for this coverage, and include the field of the species in the other cells. In three PBEsol tests outside metals, a quarter of the coverage moved a line by 0.14 to 0.37 eV, or 14 to 27% of the species' change to the vacuum level. A line also depends on its structure: bonds 0.02 Å shorter moved one molecule's Hf 4f by 0.22 eV.", "substrate": {"about": "Its own lines are of a hole in a supercell of 81 atoms of the bulk crystal, at the slab's calculated lattice. The scales' crystals have lattices of their own, so even a pure metal's line can differ a little from the one that sets its scale.", "binding_energy_eV": {"Co 2p3/2": {"r²SCAN": 778.54, "RPBE": 778.61, "PBEsol": 778.59}, "Si 2p3/2": {"r²SCAN": 99.39, "RPBE": 99.5, "PBEsol": 99.58}}, "clean_face's_work_function_eV": {"r²SCAN": 5.29, "RPBE": 5.06, "PBEsol": 5.2}, "work_function_with_the_species_in_r²SCAN_eV": 3.41}, "lines": [{"line": "Al 2p3/2", "atom": "Al1", "which_is": "Al in C3H11AlN, bonded to 2 H and N, and to Co and Si of the surface", "atoms_like_it_with_itself": 1, "bond_lengths_ang": {"H": [1.59, 1.9], "N": [2.04], "surface Co": [2.33], "surface Si": [2.56]}, "height_over_the_clean_face's_outermost_heavy_atom_ang": 1.7, "binding_energy_eV": {"r²SCAN": 73.29, "RPBE": 73.33, "PBEsol": 73.26}, "shifts": [{"from": "free AlH3(NMe3)'s Al bonded to 3 H and N", "eV": {"r²SCAN": 0.1, "RPBE": -0.07, "PBEsol": 0.03}, "initial-state_part_in_r²SCAN_eV": 2.96, "final-state_part_in_r²SCAN_eV": -2.86}], "in_r²SCAN": {"bader_charge_without_and_with_the_hole_e": [2.09, 1.32], "species'_gain_of_bader_electrons_with_the_hole": 1.4, "correction_for_the_hole's_images_already_included_eV": -0.02}}, {"line": "N 1s", "atom": "N2", "which_is": "N in C3H11AlN, bonded to 3 C and Al", "atoms_like_it_with_itself": 1, "bond_lengths_ang": {"C": [1.48, 1.48, 1.48], "Al": [2.04]}, "height_over_the_clean_face's_outermost_heavy_atom_ang": 3.3, "doubt": "With a hole in every cell the work function is under 2 eV, so the species probably draws too many electrons. In one such test, putting the holes twice as far apart cut those by 30%, and the line by 0.11 eV.", "binding_energy_eV": {"r²SCAN": 401.34, "RPBE": 401.4, "PBEsol": 401.47}, "shifts": [{"from": "free AlH3(NMe3)'s N bonded to 3 C and Al", "eV": {"r²SCAN": 0.06, "RPBE": -0.07, "PBEsol": -0.03}, "initial-state_part_in_r²SCAN_eV": 1.83, "final-state_part_in_r²SCAN_eV": -1.77}], "in_r²SCAN": {"bader_charge_without_and_with_the_hole_e": [-1.29, -1.21], "species'_gain_of_bader_electrons_with_the_hole": 0.51, "correction_for_the_hole's_images_already_included_eV": -0.18}}, {"line": "C 1s", "atom": "C3", "which_is": "C in C3H11AlN, bonded to 3 H and N", "atoms_like_it_with_itself": 3, "bond_lengths_ang": {"H": [1.09, 1.09, 1.09], "N": [1.48]}, "height_over_the_clean_face's_outermost_heavy_atom_ang": 3.7, "doubt": "With a hole in every cell the work function is under 2 eV, so the species probably draws too many electrons. In one such test, putting the holes twice as far apart cut those by 30%, and the line by 0.11 eV.", "binding_energy_eV": {"r²SCAN": 286.78, "RPBE": 286.8, "PBEsol": 286.74}, "shifts": [{"from": "free AlH3(NMe3)'s C bonded to 3 H and N", "eV": {"r²SCAN": -0.07, "RPBE": -0.2, "PBEsol": -0.16}, "initial-state_part_in_r²SCAN_eV": 1.6, "final-state_part_in_r²SCAN_eV": -1.67}], "in_r²SCAN": {"bader_charge_without_and_with_the_hole_e": [0.23, -0.81], "species'_gain_of_bader_electrons_with_the_hole": 0.48, "range_of_the_like_atoms'_initial-state_shifts_from_this_one_eV": [-0.34, 0.01], "correction_for_the_hole's_images_already_included_eV": -0.16}}, {"line": "Si 2p3/2", "atom": "Si4", "which_is": "surface Si bonded to H, 3 Co and 2 Si, and to Al of the species", "atoms_like_it_with_itself": 1, "bond_lengths_ang": {"H": [1.6], "Co": [2.25, 2.28, 2.3], "Si": [2.55, 2.58], "species Al": [2.56]}, "height_over_the_clean_face's_outermost_heavy_atom_ang": 0.0, "binding_energy_eV": {"r²SCAN": 99.35, "RPBE": 99.44, "PBEsol": 99.52}, "shifts": [{"from": "the substrate's own line", "eV": {"r²SCAN": -0.04, "RPBE": -0.05, "PBEsol": -0.05}, "initial-state_part_in_r²SCAN_eV": -0.09, "final-state_part_in_r²SCAN_eV": 0.05}], "in_r²SCAN": {"bader_charge_without_and_with_the_hole_e": [0.8, -0.23], "correction_for_the_hole's_images_already_included_eV": 0.0}}, {"line": "Co 2p3/2", "atom": "Co5", "which_is": "surface Co bonded to 7 Si, and to Al of the species", "atoms_like_it_with_itself": 1, "bond_lengths_ang": {"Si": "2.23 to 2.39", "species Al": [2.33]}, "height_over_the_clean_face's_outermost_heavy_atom_ang": -0.5, "binding_energy_eV": {"r²SCAN": 778.65, "RPBE": 778.69, "PBEsol": 778.68}, "shifts": [{"from": "the substrate's own line", "eV": {"r²SCAN": 0.11, "RPBE": 0.09, "PBEsol": 0.08}, "initial-state_part_in_r²SCAN_eV": 0.18, "final-state_part_in_r²SCAN_eV": -0.07}], "in_r²SCAN": {"bader_charge_without_and_with_the_hole_e": [-1.56, -1.19], "correction_for_the_hole's_images_already_included_eV": 0.0}}, {"line": "Co 2p3/2", "atom": "Co6", "which_is": "surface Co bonded to H and 7 Si", "atoms_like_it_with_itself": 1, "bond_lengths_ang": {"H": [1.58], "Si": "2.26 to 2.37"}, "height_over_the_clean_face's_outermost_heavy_atom_ang": -0.6, "binding_energy_eV": {"r²SCAN": 778.48, "RPBE": 778.54, "PBEsol": 778.53}, "shifts": [{"from": "the substrate's own line", "eV": {"r²SCAN": -0.06, "RPBE": -0.07, "PBEsol": -0.06}, "initial-state_part_in_r²SCAN_eV": 0.06, "final-state_part_in_r²SCAN_eV": -0.12}], "in_r²SCAN": {"bader_charge_without_and_with_the_hole_e": [-0.94, -0.68], "correction_for_the_hole's_images_already_included_eV": 0.0}}], "agreement_of_the_functionals": {"shifts_whose_sign_they_agree_on": 0, "shifts_whose_sign_they_disagree_on": 0, "other_shifts_within_0.1_eV_of_zero_in_one_or_more": 6, "their_mean_span": "0.08 eV, where the shifts are nearly zero"}, "clean_face's_top_atoms'_binding_energies_in_r²SCAN_eV": ["Si bonded to 3 Co and 3 Si, 0.0 Å deep: 98.54", "Co bonded to 7 Si, 0.7 Å deep: 778.24", "Si bonded to 4 Co and 3 Si, 1.4 Å deep: 99.23", "Si bonded to 4 Co, 2.9 Å deep: 99.33"], "structure": {"about": "In Å, with z along the outward normal. The atoms with lines are numbered, and the rest of the species and the slab's nearest atoms follow.", "cell_ang": [[11.259, 0.0, 0.0], [-5.629, 9.75, 0.0], [0.0, 0.0, 23.0]], "atoms": ["Al1 0.00 0.00 0.00", "N2 -0.55 1.19 1.56", "C3 0.64 2.01 1.91", "Si4 -1.73 -0.61 -1.78", "Co5 0.24 0.47 -2.27", "Co6 2.12 -2.75 -2.30", "H 0.59 -1.17 0.90", "H -1.76 -0.67 -0.18", "C -1.70 2.08 1.29", "C -0.89 0.32 2.70", "H -1.46 2.77 0.48", "H -2.56 1.48 1.00", "H -1.94 2.66 2.19", "H 0.87 2.69 1.09", "H 0.44 2.58 2.82", "H 1.49 1.35 2.08", "H -1.15 0.94 3.57", "H -1.74 -0.31 2.43", "H -0.04 -0.32 2.94", "H 2.19 -2.05 -0.88", "Si 2.15 -0.56 -1.74", "Co -3.55 0.50 -2.51", "Si 0.24 2.68 -1.77", "Si 4.01 -3.89 -1.73", "Co -1.65 -2.77 -2.49", "Si 0.19 -3.86 -1.79", "Si 2.11 -4.90 -3.19", "Si 0.24 -1.67 -3.17", "Si 3.98 -1.68 -3.20", "Si -1.62 1.56 -3.18", "Si 2.09 1.59 -3.21", "Si 2.11 -2.76 -4.66", "Si 0.22 0.48 -4.66", "Si -3.56 -1.70 -3.19", "Co 3.98 -6.02 -2.40", "Si 2.08 -7.09 -1.83"]}, "run_times": ["the ground state of a slab in VASP, in PBEsol and then RPBE and then r²SCAN (98 atoms): 2,041 s on 16 vCPUs (AMD EPYC).", "a core hole of a slab in VASP, in PBEsol and then RPBE and then r²SCAN, 6 runs (98 atoms): 1,318 to 2,818 s each on 16 vCPUs (AMD EPYC, Intel Xeon)."]}